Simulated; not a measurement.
{"material": "amorphous Sc₀.₇La₀.₃O₁.₅ on 4H-SiC", "family": "amorphous insulators on GaN and silicon carbide", "design": {"channel": "4H-SiC", "host": "Sc", "guest": "La", "share": 0.3, "nitrogen": 0}, "what": "one periodic stack of amorphous Sc₀.₇La₀.₃O₁.₅ and 4H-SiC(0001), with two interfaces", "formula": "La12Sc28C120H24O72Si120", "method": "Quenched from the melt with the learned potential PET-MAD, and partly relaxed in r²SCAN with the channel's inner planes held. The barriers use this stack's line-up, HSE06 edges for the channel, and dielectric-dependent PBE0 edges for the vibrating glass. The channel is two mirrored halves, whose backs are capped with hydrogen and face each other across a gap.", "check_against_measurements": {"summary": "Barriers for holes were compared with 18 photoemission values from three groups, mostly of simple oxides on GaN. A change of insulator within one group's values was 0.63 eV off, against 1.03 eV for predicting no change, but among the metal oxides alone it was hardly better than predicting no change. Barriers for electrons failed the same check (1.6 eV off, no better than no change), and oxynitrides, the interface's own dipole and the other properties are unchecked.", "properties": {"barrier for holes": {"bar": "missed, with an error in a change of 0.63 eV, where 0.5 was allowed and predicting no change gives 1.03", "least_change_taken_as_resolved": "0.65 eV"}}, "failed": {"barrier for electrons": "an error in a change of 1.63 eV, against a bar of 0.50 and 1.60 for predicting no change"}}, "known_limit": "Against 12 measured cases on GaN and SiC, ten of this method's conduction edges were within about 0.8 eV, as often high as low. MgO's was about 3 eV too low, and that of an oxide of Al and Ti 1.5 eV too high. So a change in the barrier for electrons between insulators was no better than predicting none.", "caveats": ["By our own rule, a cell is partly crystallised if its cations' strongest Bragg peak is over half a perfect crystal's. Glassy ones have 0.15 to 0.4 of it, and some lie between.", "The hybrid's gaps of these glasses can miss those of real films by about 2 eV either way. Silica's is 9.9 eV against a measured 8.9 (Afanas'ev and Stesmans, 2000), and MgO's barriers on GaN are 2.3 eV for holes and 0.1 for electrons, against a measured 1.2 and 2.8 (Supardan and colleagues, 2019)."], "quench_ps": 13.8, "partly_crystallised": false, "strongest_bragg_peak_of_the_cations": 0.241, "barriers_ev": {"electrons": 0.082, "holes": 2.52}, "r2scan_gap_at_one_k_point_ev": 2.249, "largest_force_left_ev_angstrom": 0.042, "structure_from_learned_potential": {"lattice_angstrom": [[9.228, 5.328, 0.0], [-9.228, 5.328, 0.0], [0.0, 0.0, 45.235]], "sites_fractional": [["Si", 0.9992, 0.5032, 0.6073], ["Si", 0.1671, 0.836, 0.6053], ["Si", 0.0013, 0.0064, 0.6051], ["Si", 0.1655, 0.3368, 0.606], ["Si", 0.3297, 0.669, 0.6068], ["Si", 0.3319, 0.1704, 0.6046], ["Si", 0.4979, 0.5026, 0.6079], ["Si", 0.6714, 0.8406, 0.6068], ["Si", 0.5037, 0.0059, 0.6065], ["Si", 0.6668, 0.3416, 0.6062], ["Si", 0.8353, 0.6734, 0.6056], ["Si", 0.8342, 0.1724, 0.606], ["C", 0.1652, 0.6691, 0.5921], ["C", 0.3349, 0.0027, 0.5922], ["C", 0.1663, 0.1707, 0.5912], ["C", 0.3334, 0.5042, 0.5928], ["C", 0.5009, 0.8364, 0.5934], ["C", 0.4993, 0.338, 0.5921], ["C", 0.6658, 0.67, 0.5931], ["C", 0.8344, 0.0053, 0.5917], ["C", 0.6677, 0.1728, 0.5925], ["C", 0.8345, 0.5055, 0.5923], ["C", 0.0021, 0.8389, 0.5918], ["C", 0.9995, 0.3376, 0.5923], ["Si", 0.1662, 0.6667, 0.5504], ["Si", 0.3337, 0.0002, 0.5503], ["Si", 0.1664, 0.1674, 0.5499], ["Si", 0.3336, 0.5008, 0.5507], ["Si", 0.5001, 0.8336, 0.5509], ["Si", 0.5, 0.3346, 0.5504], ["Si", 0.6659, 0.6669, 0.5508], ["Si", 0.8334, 0.0009, 0.5501], ["Si", 0.6668, 0.1677, 0.5505], ["Si", 0.8337, 0.5008, 0.5505], ["Si", 0.0004, 0.8341, 0.5501], ["Si", 0.9998, 0.3341, 0.5505], ["C", 0.1667, 0.5, 0.5364], ["C", 0.3333, 0.8333, 0.5364], ["C", 0.1667, 1.0, 0.5364], ["C", 0.3333, 0.3333, 0.5364], ["C", 0.5, 0.6667, 0.5364], ["C", 0.5, 0.1667, 0.5364], ["C", 0.6667, 0.5, 0.5364], ["C", 0.8333, 0.8333, 0.5364], ["C", 0.6667, 1.0, 0.5364], ["C", 0.8333, 0.3333, 0.5364], ["C", 0.0, 0.6667, 0.5364], ["C", 0.0, 0.1667, 0.5364], ["Si", 0.1667, 0.5, 0.4945], ["Si", 0.3333, 0.8333, 0.4945], ["Si", 0.1667, 1.0, 0.4945], ["Si", 0.3333, 0.3333, 0.4945], ["Si", 0.5, 0.6667, 0.4945], ["Si", 0.5, 0.1667, 0.4945], ["Si", 0.6667, 0.5, 0.4945], ["Si", 0.8333, 0.8333, 0.4945], ["Si", 0.6667, 1.0, 0.4945], ["Si", 0.8333, 0.3333, 0.4945], ["Si", 0.0, 0.6667, 0.4945], ["Si", 0.0, 0.1667, 0.4945], ["C", 0.1667, 0.6667, 0.4805], ["C", 0.3333, 0.0, 0.4805], ["C", 0.1667, 0.1667, 0.4805], ["C", 0.3333, 0.5, 0.4805], ["C", 0.5, 0.8333, 0.4805], ["C", 0.5, 0.3333, 0.4805], ["C", 0.6667, 0.6667, 0.4805], ["C", 0.8333, 0.0, 0.4805], ["C", 0.6667, 0.1667, 0.4805], ["C", 0.8333, 0.5, 0.4805], ["C", 0.0, 0.8333, 0.4805], ["C", 0.0, 0.3333, 0.4805], ["Si", 0.1667, 0.6667, 0.4388], ["Si", 0.3333, 0.0, 0.4388], ["Si", 0.1667, 0.1667, 0.4388], ["Si", 0.3333, 0.5, 0.4388], ["Si", 0.5, 0.8333, 0.4388], ["Si", 0.5, 0.3333, 0.4388], ["Si", 0.6667, 0.6667, 0.4388], ["Si", 0.8333, 0.0, 0.4388], ["Si", 0.6667, 0.1667, 0.4388], ["Si", 0.8333, 0.5, 0.4388], ["Si", 0.0, 0.8333, 0.4388], ["Si", 0.0, 0.3333, 0.4388], ["C", 1.0, 0.5, 0.425], ["C", 0.1667, 0.8333, 0.425], ["C", 0.0, 0.0, 0.425], ["C", 0.1667, 0.3333, 0.425], ["C", 0.3333, 0.6667, 0.425], ["C", 0.3333, 0.1667, 0.425], ["C", 0.5, 0.5, 0.425], ["C", 0.6667, 0.8333, 0.425], ["C", 0.5, 1.0, 0.425], ["C", 0.6667, 0.3333, 0.425], ["C", 0.8333, 0.6667, 0.425], ["C", 0.8333, 0.1667, 0.425], ["Si", 1.0, 0.5, 0.3832], ["Si", 0.1667, 0.8333, 0.3832], ["Si", 0.0, 0.0, 0.3832], ["Si", 0.1667, 0.3333, 0.3832], ["Si", 0.3333, 0.6667, 0.3832], ["Si", 0.3333, 0.1667, 0.3832], ["Si", 0.5, 0.5, 0.3832], ["Si", 0.6667, 0.8333, 0.3832], ["Si", 0.5, 1.0, 0.3832], ["Si", 0.6667, 0.3333, 0.3832], ["Si", 0.8333, 0.6667, 0.3832], ["Si", 0.8333, 0.1667, 0.3832], ["C", 0.1667, 0.6667, 0.3692], ["C", 0.3333, 0.0, 0.3692], ["C", 0.1667, 0.1667, 0.3692], ["C", 0.3333, 0.5, 0.3692], ["C", 0.5, 0.8333, 0.3692], ["C", 0.5, 0.3333, 0.3692], ["C", 0.6667, 0.6667, 0.3692], ["C", 0.8333, 0.0, 0.3692], ["C", 0.6667, 0.1667, 0.3692], ["C", 0.8333, 0.5, 0.3692], ["C", 0.0, 0.8333, 0.3692], ["C", 0.0, 0.3333, 0.3692], ["H", 0.1667, 0.6667, 0.3456], ["H", 0.3333, 0.0, 0.3456], ["H", 0.1667, 0.1667, 0.3456], ["H", 0.3333, 0.5, 0.3456], ["H", 0.5, 0.8333, 0.3456], ["H", 0.5, 0.3333, 0.3456], ["H", 0.6667, 0.6667, 0.3456], ["H", 0.8333, 0.0, 0.3456], ["H", 0.6667, 0.1667, 0.3456], ["H", 0.8333, 0.5, 0.3456], ["H", 0.0, 0.8333, 0.3456], ["H", 0.0, 0.3333, 0.3456], ["Si", 0.0024, 0.5026, 0.9995], ["Si", 0.17, 0.8329, 0.0014], ["Si", 0.9998, 0.9944, 0.9992], ["Si", 0.1675, 0.3302, 0.9971], ["Si", 0.3329, 0.6622, 0.9995], ["Si", 0.3367, 0.1666, 0.9999], ["Si", 0.4966, 0.4974, 0.9987], ["Si", 0.6663, 0.8287, 0.9984], ["Si", 0.5013, 0.0009, 0.0014], ["Si", 0.6722, 0.3322, 0.0011], ["Si", 0.8268, 0.6576, 0.0019], ["Si", 0.833, 0.1633, 0.9979], ["C", 0.1692, 0.6662, 0.0142], ["C", 0.3346, 0.0004, 0.0145], ["C", 0.1668, 0.1641, 0.0126], ["C", 0.3312, 0.4957, 0.0133], ["C", 0.5002, 0.8312, 0.013], ["C", 0.5026, 0.3338, 0.0133], ["C", 0.6628, 0.6631, 0.0139], ["C", 0.8336, 0.9968, 0.0126], ["C", 0.6692, 0.1646, 0.0146], ["C", 0.8356, 0.4979, 0.0151], ["C", 0.9984, 0.828, 0.0138], ["C", 0.0008, 0.3318, 0.0117], ["Si", 0.1671, 0.6663, 0.0557], ["Si", 0.3336, 0.0004, 0.056], ["Si", 0.1665, 0.1666, 0.055], ["Si", 0.3326, 0.4989, 0.0552], ["Si", 0.5002, 0.8328, 0.0553], ["Si", 0.5003, 0.3337, 0.0554], ["Si", 0.6655, 0.6661, 0.0556], ["Si", 0.8333, 0.9996, 0.0549], ["Si", 0.6676, 0.1663, 0.0559], ["Si", 0.8339, 0.4996, 0.0562], ["Si", 0.9996, 0.8326, 0.0557], ["Si", 0.0002, 0.3329, 0.0546], ["C", 0.1667, 0.5, 0.0695], ["C", 0.3333, 0.8333, 0.0695], ["C", 0.1667, 1.0, 0.0695], ["C", 0.3333, 0.3333, 0.0695], ["C", 0.5, 0.6667, 0.0695], ["C", 0.5, 0.1667, 0.0695], ["C", 0.6667, 0.5, 0.0695], ["C", 0.8333, 0.8333, 0.0695], ["C", 0.6667, 1.0, 0.0695], ["C", 0.8333, 0.3333, 0.0695], ["C", 0.0, 0.6667, 0.0695], ["C", 0.0, 0.1667, 0.0695], ["Si", 0.1667, 0.5, 0.1113], ["Si", 0.3333, 0.8333, 0.1113], ["Si", 0.1667, 1.0, 0.1113], ["Si", 0.3333, 0.3333, 0.1113], ["Si", 0.5, 0.6667, 0.1113], ["Si", 0.5, 0.1667, 0.1113], ["Si", 0.6667, 0.5, 0.1113], ["Si", 0.8333, 0.8333, 0.1113], ["Si", 0.6667, 1.0, 0.1113], ["Si", 0.8333, 0.3333, 0.1113], ["Si", 0.0, 0.6667, 0.1113], ["Si", 0.0, 0.1667, 0.1113], ["C", 0.1667, 0.6667, 0.1253], ["C", 0.3333, 0.0, 0.1253], ["C", 0.1667, 0.1667, 0.1253], ["C", 0.3333, 0.5, 0.1253], ["C", 0.5, 0.8333, 0.1253], ["C", 0.5, 0.3333, 0.1253], ["C", 0.6667, 0.6667, 0.1253], ["C", 0.8333, 0.0, 0.1253], ["C", 0.6667, 0.1667, 0.1253], ["C", 0.8333, 0.5, 0.1253], ["C", 0.0, 0.8333, 0.1253], ["C", 0.0, 0.3333, 0.1253], ["Si", 0.1667, 0.6667, 0.167], ["Si", 0.3333, 0.0, 0.167], ["Si", 0.1667, 0.1667, 0.167], ["Si", 0.3333, 0.5, 0.167], ["Si", 0.5, 0.8333, 0.167], ["Si", 0.5, 0.3333, 0.167], ["Si", 0.6667, 0.6667, 0.167], ["Si", 0.8333, 0.0, 0.167], ["Si", 0.6667, 0.1667, 0.167], ["Si", 0.8333, 0.5, 0.167], ["Si", 0.0, 0.8333, 0.167], ["Si", 0.0, 0.3333, 0.167], ["C", 1.0, 0.5, 0.1808], ["C", 0.1667, 0.8333, 0.1808], ["C", 0.0, 0.0, 0.1808], ["C", 0.1667, 0.3333, 0.1808], ["C", 0.3333, 0.6667, 0.1808], ["C", 0.3333, 0.1667, 0.1808], ["C", 0.5, 0.5, 0.1808], ["C", 0.6667, 0.8333, 0.1808], ["C", 0.5, 1.0, 0.1808], ["C", 0.6667, 0.3333, 0.1808], ["C", 0.8333, 0.6667, 0.1808], ["C", 0.8333, 0.1667, 0.1808], ["Si", 1.0, 0.5, 0.2226], ["Si", 0.1667, 0.8333, 0.2226], ["Si", 0.0, 0.0, 0.2226], ["Si", 0.1667, 0.3333, 0.2226], ["Si", 0.3333, 0.6667, 0.2226], ["Si", 0.3333, 0.1667, 0.2226], ["Si", 0.5, 0.5, 0.2226], ["Si", 0.6667, 0.8333, 0.2226], ["Si", 0.5, 1.0, 0.2226], ["Si", 0.6667, 0.3333, 0.2226], ["Si", 0.8333, 0.6667, 0.2226], ["Si", 0.8333, 0.1667, 0.2226], ["C", 0.1667, 0.6667, 0.2366], ["C", 0.3333, 0.0, 0.2366], ["C", 0.1667, 0.1667, 0.2366], ["C", 0.3333, 0.5, 0.2366], ["C", 0.5, 0.8333, 0.2366], ["C", 0.5, 0.3333, 0.2366], ["C", 0.6667, 0.6667, 0.2366], ["C", 0.8333, 0.0, 0.2366], ["C", 0.6667, 0.1667, 0.2366], ["C", 0.8333, 0.5, 0.2366], ["C", 0.0, 0.8333, 0.2366], ["C", 0.0, 0.3333, 0.2366], ["H", 0.1667, 0.6667, 0.2602], ["H", 0.3333, 0.0, 0.2602], ["H", 0.1667, 0.1667, 0.2602], ["H", 0.3333, 0.5, 0.2602], ["H", 0.5, 0.8333, 0.2602], ["H", 0.5, 0.3333, 0.2602], ["H", 0.6667, 0.6667, 0.2602], ["H", 0.8333, 0.0, 0.2602], ["H", 0.6667, 0.1667, 0.2602], ["H", 0.8333, 0.5, 0.2602], ["H", 0.0, 0.8333, 0.2602], ["H", 0.0, 0.3333, 0.2602], ["O", 0.3162, 0.671, 0.6431], ["Sc", 0.548, 0.8032, 0.7973], ["O", 0.831, 0.1703, 0.6425], ["Sc", 0.0078, 0.8515, 0.6684], ["O", 0.4941, 0.3167, 0.7794], ["Sc", 0.1441, 0.6442, 0.6723], ["O", 0.0329, 0.8505, 0.8175], ["O", 0.8731, 0.2444, 0.7581], ["O", 0.6871, 0.3314, 0.9654], ["O", 0.1746, 0.8376, 0.965], ["O", 0.9926, 0.6858, 0.692], ["O", 0.5893, 0.1598, 0.7475], ["Sc", 0.9246, 0.9176, 0.79], ["O", 0.5497, 0.8237, 0.843], ["O", 0.3233, 0.1655, 0.6406], ["O", 0.6291, 0.0199, 0.7925], ["Sc", 0.924, 0.4749, 0.8222], ["Sc", 0.3131, 0.666, 0.7434], ["O", 0.497, 0.5833, 0.902], ["O", 0.6973, 0.0257, 0.698], ["O", 0.3254, 0.6521, 0.9632], ["Sc", 0.3037, 0.3121, 0.7791], ["O", 0.9374, 0.526, 0.8661], ["O", 0.5616, 0.6345, 0.7035], ["O", 0.8824, 0.4184, 0.7184], ["Sc", 0.3464, 0.0174, 0.6659], ["O", 0.127, 0.6348, 0.8227], ["O", 0.1037, 0.0315, 0.8703], ["La", 0.4913, 0.3524, 0.8777], ["O", 0.2366, 0.2213, 0.8193], ["O", 0.444, 0.5539, 0.8078], ["O", 0.2135, 0.45, 0.7629], ["O", 0.671, 0.3577, 0.6422], ["Sc", 0.2353, 0.5331, 0.8082], ["Sc", 0.6849, 0.033, 0.7436], ["La", 0.279, 0.295, 0.6767], ["O", 0.3503, 0.169, 0.9636], ["O", 0.1777, 0.3271, 0.9606], ["O", 0.9976, 0.0073, 0.6417], ["Sc", 0.0232, 0.0293, 0.7257], ["O", 0.3092, 0.9928, 0.7917], ["La", 0.5018, 0.7888, 0.6781], ["Sc", 0.5212, 0.1484, 0.7975], ["O", 0.835, 0.7786, 0.9131], ["O", 0.254, 0.862, 0.8589], ["O", 0.0025, 0.507, 0.6433], ["O", 0.8203, 0.1524, 0.9617], ["Sc", 0.2514, 0.7465, 0.9341], ["O", 0.9131, 0.0547, 0.8186], ["Sc", 0.6405, 0.9797, 0.9399], ["Sc", 0.7644, 0.3624, 0.7558], ["Sc", 0.8426, 0.1735, 0.7996], ["O", 0.2116, 0.1736, 0.7468], ["O", 0.014, 0.351, 0.819], ["Sc", 0.9798, 0.7878, 0.944], ["O", 0.7425, 0.5789, 0.7374], ["O", 0.495, 0.4982, 0.6444], ["O", 0.1814, 0.5591, 0.9102], ["La", 0.658, 0.5358, 0.8002], ["O", 0.4699, 0.1903, 0.6928], ["O", 0.1682, 0.0186, 0.6936], ["O", 0.4882, 0.5022, 0.9623], ["O", 0.1991, 0.5429, 0.7058], ["La", 0.4965, 0.9914, 0.8721], ["O", 0.6531, 0.4264, 0.9145], ["O", 0.0045, 0.5197, 0.9637], ["O", 0.6877, 0.8596, 0.6431], ["O", 0.1815, 0.7479, 0.7471], ["O", 0.1661, 0.3315, 0.6416], ["Sc", 0.2329, 0.023, 0.8359], ["O", 0.8597, 0.8674, 0.6973], ["La", 0.3273, 0.0274, 0.735], ["O", 0.847, 0.9841, 0.7519], ["O", 0.6616, 0.8226, 0.9619], ["La", 0.0957, 0.2376, 0.8545], ["La", 0.8682, 0.3934, 0.9252], ["O", 0.0198, 0.1963, 0.7012], ["Sc", 0.7082, 0.7547, 0.7355], ["O", 0.0049, 0.9782, 0.9631], ["La", 0.6884, 0.5493, 0.6784], ["Sc", 0.4886, 0.6312, 0.857], ["Sc", 0.6515, 0.6149, 0.9325], ["La", 0.9313, 0.7652, 0.8698], ["O", 0.3347, 0.8601, 0.6946], ["O", 0.7369, 0.3079, 0.8042], ["O", 0.669, 0.1505, 0.9123], ["Sc", 0.1537, 0.7781, 0.7909], ["O", 0.015, 0.8648, 0.7536], ["O", 0.4463, 0.856, 0.9137], ["O", 0.3384, 0.7274, 0.7877], ["O", 0.6581, 0.5812, 0.8502], ["O", 0.8099, 0.6416, 0.9655], ["Sc", 0.5248, 0.1927, 0.9389], ["La", 0.7075, 0.2365, 0.6793], ["Sc", 0.3092, 0.4897, 0.9306], ["O", 0.5401, 0.8099, 0.7448], ["O", 0.4625, 0.1583, 0.8405], ["Sc", 0.0427, 0.362, 0.7276], ["O", 0.2555, 0.3201, 0.8993], ["O", 0.0795, 0.7496, 0.9099], ["Sc", 0.1619, 0.6425, 0.8694], ["O", 0.3937, 0.1392, 0.9041], ["O", 0.9178, 0.5646, 0.7802], ["O", 0.7156, 0.7606, 0.7852], ["O", 0.2673, 0.5298, 0.8533], ["La", 0.1781, 0.118, 0.9254], ["O", 0.1672, 0.838, 0.6425], ["Sc", 0.8574, 0.0336, 0.6692], ["O", 0.5045, 0.0131, 0.9648], ["O", 0.5085, 0.0143, 0.6431], ["O", 0.8439, 0.6902, 0.6417], ["Sc", 0.9648, 0.6656, 0.7359]]}, "structure_after_r2scan": {"lattice_angstrom": [[9.228, 5.328, 0.0], [-9.228, 5.328, 0.0], [0.0, 0.0, 45.235]], "sites_fractional": [["Si", 0.9986, 0.5017, 0.6069], ["Si", 0.1662, 0.8343, 0.6052], ["Si", 0.0006, 0.0046, 0.605], ["Si", 0.165, 0.3353, 0.6058], ["Si", 0.3291, 0.6677, 0.6066], ["Si", 0.3313, 0.1693, 0.6046], ["Si", 0.4971, 0.501, 0.6075], ["Si", 0.6702, 0.8386, 0.6066], ["Si", 0.503, 0.0046, 0.6065], ["Si", 0.6664, 0.3401, 0.6059], ["Si", 0.834, 0.6712, 0.6053], ["Si", 0.8338, 0.1708, 0.6059], ["C", 0.1648, 0.668, 0.592], ["C", 0.3341, 0.0016, 0.5924], ["C", 0.1657, 0.1693, 0.5913], ["C", 0.3327, 0.503, 0.5927], ["C", 0.5002, 0.8354, 0.5934], ["C", 0.4987, 0.3364, 0.5921], ["C", 0.6651, 0.6687, 0.593], ["C", 0.8338, 0.0039, 0.5918], ["C", 0.6673, 0.1715, 0.5926], ["C", 0.8339, 0.5041, 0.5921], ["C", 0.0011, 0.8373, 0.5919], ["C", 0.9991, 0.3361, 0.5923], ["Si", 0.1661, 0.6665, 0.5503], ["Si", 0.3336, 0.9999, 0.5503], ["Si", 0.1662, 0.1671, 0.5499], ["Si", 0.3334, 0.5005, 0.5507], ["Si", 0.5, 0.8334, 0.5508], ["Si", 0.4998, 0.3342, 0.5504], ["Si", 0.6658, 0.6666, 0.5507], ["Si", 0.8334, 0.0007, 0.5502], ["Si", 0.6667, 0.1675, 0.5505], ["Si", 0.8336, 0.5006, 0.5504], ["Si", 0.0003, 0.8339, 0.5501], ["Si", 0.9997, 0.3338, 0.5504], ["C", 0.1667, 0.5, 0.5364], ["C", 0.3333, 0.8333, 0.5364], ["C", 0.1667, 1.0, 0.5364], ["C", 0.3333, 0.3333, 0.5364], ["C", 0.5, 0.6667, 0.5364], ["C", 0.5, 0.1667, 0.5364], ["C", 0.6667, 0.5, 0.5364], ["C", 0.8333, 0.8333, 0.5364], ["C", 0.6667, 1.0, 0.5364], ["C", 0.8333, 0.3333, 0.5364], ["C", 0.0, 0.6667, 0.5364], ["C", 0.0, 0.1667, 0.5364], ["Si", 0.1667, 0.5, 0.4945], ["Si", 0.3333, 0.8333, 0.4945], ["Si", 0.1667, 1.0, 0.4945], ["Si", 0.3333, 0.3333, 0.4945], ["Si", 0.5, 0.6667, 0.4945], ["Si", 0.5, 0.1667, 0.4945], ["Si", 0.6667, 0.5, 0.4945], ["Si", 0.8333, 0.8333, 0.4945], ["Si", 0.6667, 1.0, 0.4945], ["Si", 0.8333, 0.3333, 0.4945], ["Si", 0.0, 0.6667, 0.4945], ["Si", 0.0, 0.1667, 0.4945], ["C", 0.1667, 0.6667, 0.4805], ["C", 0.3333, 0.0, 0.4805], ["C", 0.1667, 0.1667, 0.4805], ["C", 0.3333, 0.5, 0.4805], ["C", 0.5, 0.8333, 0.4805], ["C", 0.5, 0.3333, 0.4805], ["C", 0.6667, 0.6667, 0.4805], ["C", 0.8333, 0.0, 0.4805], ["C", 0.6667, 0.1667, 0.4805], ["C", 0.8333, 0.5, 0.4805], ["C", 0.0, 0.8333, 0.4805], ["C", 0.0, 0.3333, 0.4805], ["Si", 0.1667, 0.6667, 0.4388], ["Si", 0.3333, 0.0, 0.4388], ["Si", 0.1667, 0.1667, 0.4388], ["Si", 0.3333, 0.5, 0.4388], ["Si", 0.5, 0.8333, 0.4388], ["Si", 0.5, 0.3333, 0.4388], ["Si", 0.6667, 0.6667, 0.4388], ["Si", 0.8333, 0.0, 0.4388], ["Si", 0.6667, 0.1667, 0.4388], ["Si", 0.8333, 0.5, 0.4388], ["Si", 0.0, 0.8333, 0.4388], ["Si", 0.0, 0.3333, 0.4388], ["C", 1.0, 0.5, 0.425], ["C", 0.1667, 0.8333, 0.425], ["C", 0.0, 0.0, 0.425], ["C", 0.1667, 0.3333, 0.425], ["C", 0.3333, 0.6667, 0.425], ["C", 0.3333, 0.1667, 0.425], ["C", 0.5, 0.5, 0.425], ["C", 0.6667, 0.8333, 0.425], ["C", 0.5, 1.0, 0.425], ["C", 0.6667, 0.3333, 0.425], ["C", 0.8333, 0.6667, 0.425], ["C", 0.8333, 0.1667, 0.425], ["Si", 1.0, 0.5, 0.3832], ["Si", 0.1667, 0.8333, 0.3832], ["Si", 0.0, 0.0, 0.3832], ["Si", 0.1667, 0.3333, 0.3832], ["Si", 0.3333, 0.6667, 0.3832], ["Si", 0.3333, 0.1667, 0.3832], ["Si", 0.5, 0.5, 0.3832], ["Si", 0.6667, 0.8333, 0.3832], ["Si", 0.5, 1.0, 0.3832], ["Si", 0.6667, 0.3333, 0.3832], ["Si", 0.8333, 0.6667, 0.3832], ["Si", 0.8333, 0.1667, 0.3832], ["C", 0.1667, 0.6667, 0.3692], ["C", 0.3333, 0.0, 0.3692], ["C", 0.1667, 0.1667, 0.3692], ["C", 0.3333, 0.5, 0.3692], ["C", 0.5, 0.8333, 0.3692], ["C", 0.5, 0.3333, 0.3692], ["C", 0.6667, 0.6667, 0.3692], ["C", 0.8333, 0.0, 0.3692], ["C", 0.6667, 0.1667, 0.3692], ["C", 0.8333, 0.5, 0.3692], ["C", 0.0, 0.8333, 0.3692], ["C", 0.0, 0.3333, 0.3692], ["H", 0.1667, 0.6667, 0.3456], ["H", 0.3333, 0.0, 0.3456], ["H", 0.1667, 0.1667, 0.3456], ["H", 0.3333, 0.5, 0.3456], ["H", 0.5, 0.8333, 0.3456], ["H", 0.5, 0.3333, 0.3456], ["H", 0.6667, 0.6667, 0.3456], ["H", 0.8333, 0.0, 0.3456], ["H", 0.6667, 0.1667, 0.3456], ["H", 0.8333, 0.5, 0.3456], ["H", 0.0, 0.8333, 0.3456], ["H", 0.0, 0.3333, 0.3456], ["Si", 0.0021, 0.5023, 0.9995], ["Si", 0.1698, 0.8324, 0.0012], ["Si", 0.9994, 0.994, 0.9992], ["Si", 0.1669, 0.3288, 0.9972], ["Si", 0.3322, 0.6608, 0.9997], ["Si", 0.3368, 0.1658, 0.0001], ["Si", 0.4962, 0.4965, 0.9989], ["Si", 0.666, 0.8279, 0.9987], ["Si", 0.5008, 0.9998, 0.0015], ["Si", 0.6715, 0.3314, 0.0012], ["Si", 0.8258, 0.6564, 0.002], ["Si", 0.8318, 0.1622, 0.998], ["C", 0.169, 0.6658, 0.0141], ["C", 0.3342, 0.9994, 0.0145], ["C", 0.1667, 0.1631, 0.0125], ["C", 0.3308, 0.4947, 0.0134], ["C", 0.4999, 0.8304, 0.013], ["C", 0.5024, 0.3332, 0.0133], ["C", 0.6626, 0.6624, 0.0139], ["C", 0.8335, 0.9964, 0.0126], ["C", 0.6683, 0.1639, 0.0146], ["C", 0.835, 0.4971, 0.015], ["C", 0.9979, 0.8272, 0.0135], ["C", 0.0003, 0.3312, 0.0115], ["Si", 0.1671, 0.6663, 0.0557], ["Si", 0.3335, 0.0, 0.056], ["Si", 0.1665, 0.1664, 0.055], ["Si", 0.3325, 0.4986, 0.0552], ["Si", 0.5001, 0.8326, 0.0553], ["Si", 0.5003, 0.3336, 0.0554], ["Si", 0.6653, 0.6659, 0.0556], ["Si", 0.8332, 0.9994, 0.0549], ["Si", 0.6674, 0.1662, 0.0558], ["Si", 0.8337, 0.4993, 0.0562], ["Si", 0.9994, 0.8322, 0.0556], ["Si", 0.0001, 0.3328, 0.0545], ["C", 0.1667, 0.5, 0.0695], ["C", 0.3333, 0.8333, 0.0695], ["C", 0.1667, 1.0, 0.0695], ["C", 0.3333, 0.3333, 0.0695], ["C", 0.5, 0.6667, 0.0695], ["C", 0.5, 0.1667, 0.0695], ["C", 0.6667, 0.5, 0.0695], ["C", 0.8333, 0.8333, 0.0695], ["C", 0.6667, 1.0, 0.0695], ["C", 0.8333, 0.3333, 0.0695], ["C", 0.0, 0.6667, 0.0695], ["C", 0.0, 0.1667, 0.0695], ["Si", 0.1667, 0.5, 0.1113], ["Si", 0.3333, 0.8333, 0.1113], ["Si", 0.1667, 1.0, 0.1113], ["Si", 0.3333, 0.3333, 0.1113], ["Si", 0.5, 0.6667, 0.1113], ["Si", 0.5, 0.1667, 0.1113], ["Si", 0.6667, 0.5, 0.1113], ["Si", 0.8333, 0.8333, 0.1113], ["Si", 0.6667, 1.0, 0.1113], ["Si", 0.8333, 0.3333, 0.1113], ["Si", 0.0, 0.6667, 0.1113], ["Si", 0.0, 0.1667, 0.1113], ["C", 0.1667, 0.6667, 0.1253], ["C", 0.3333, 0.0, 0.1253], ["C", 0.1667, 0.1667, 0.1253], ["C", 0.3333, 0.5, 0.1253], ["C", 0.5, 0.8333, 0.1253], ["C", 0.5, 0.3333, 0.1253], ["C", 0.6667, 0.6667, 0.1253], ["C", 0.8333, 0.0, 0.1253], ["C", 0.6667, 0.1667, 0.1253], ["C", 0.8333, 0.5, 0.1253], ["C", 0.0, 0.8333, 0.1253], ["C", 0.0, 0.3333, 0.1253], ["Si", 0.1667, 0.6667, 0.167], ["Si", 0.3333, 0.0, 0.167], ["Si", 0.1667, 0.1667, 0.167], ["Si", 0.3333, 0.5, 0.167], ["Si", 0.5, 0.8333, 0.167], ["Si", 0.5, 0.3333, 0.167], ["Si", 0.6667, 0.6667, 0.167], ["Si", 0.8333, 0.0, 0.167], ["Si", 0.6667, 0.1667, 0.167], ["Si", 0.8333, 0.5, 0.167], ["Si", 0.0, 0.8333, 0.167], ["Si", 0.0, 0.3333, 0.167], ["C", 1.0, 0.5, 0.1808], ["C", 0.1667, 0.8333, 0.1808], ["C", 0.0, 0.0, 0.1808], ["C", 0.1667, 0.3333, 0.1808], ["C", 0.3333, 0.6667, 0.1808], ["C", 0.3333, 0.1667, 0.1808], ["C", 0.5, 0.5, 0.1808], ["C", 0.6667, 0.8333, 0.1808], ["C", 0.5, 1.0, 0.1808], ["C", 0.6667, 0.3333, 0.1808], ["C", 0.8333, 0.6667, 0.1808], ["C", 0.8333, 0.1667, 0.1808], ["Si", 1.0, 0.5, 0.2226], ["Si", 0.1667, 0.8333, 0.2226], ["Si", 0.0, 0.0, 0.2226], ["Si", 0.1667, 0.3333, 0.2226], ["Si", 0.3333, 0.6667, 0.2226], ["Si", 0.3333, 0.1667, 0.2226], ["Si", 0.5, 0.5, 0.2226], ["Si", 0.6667, 0.8333, 0.2226], ["Si", 0.5, 1.0, 0.2226], ["Si", 0.6667, 0.3333, 0.2226], ["Si", 0.8333, 0.6667, 0.2226], ["Si", 0.8333, 0.1667, 0.2226], ["C", 0.1667, 0.6667, 0.2366], ["C", 0.3333, 0.0, 0.2366], ["C", 0.1667, 0.1667, 0.2366], ["C", 0.3333, 0.5, 0.2366], ["C", 0.5, 0.8333, 0.2366], ["C", 0.5, 0.3333, 0.2366], ["C", 0.6667, 0.6667, 0.2366], ["C", 0.8333, 0.0, 0.2366], ["C", 0.6667, 0.1667, 0.2366], ["C", 0.8333, 0.5, 0.2366], ["C", 0.0, 0.8333, 0.2366], ["C", 0.0, 0.3333, 0.2366], ["H", 0.1667, 0.6667, 0.2602], ["H", 0.3333, 0.0, 0.2602], ["H", 0.1667, 0.1667, 0.2602], ["H", 0.3333, 0.5, 0.2602], ["H", 0.5, 0.8333, 0.2602], ["H", 0.5, 0.3333, 0.2602], ["H", 0.6667, 0.6667, 0.2602], ["H", 0.8333, 0.0, 0.2602], ["H", 0.6667, 0.1667, 0.2602], ["H", 0.8333, 0.5, 0.2602], ["H", 0.0, 0.8333, 0.2602], ["H", 0.0, 0.3333, 0.2602], ["O", 0.3158, 0.6694, 0.6429], ["Sc", 0.5449, 0.796, 0.7978], ["O", 0.8303, 0.167, 0.6425], ["Sc", 0.0055, 0.8454, 0.668], ["O", 0.4941, 0.3099, 0.7798], ["Sc", 0.1426, 0.6387, 0.6719], ["O", 0.0295, 0.8411, 0.8174], ["O", 0.8713, 0.2369, 0.7583], ["O", 0.6858, 0.3309, 0.9653], ["O", 0.1741, 0.8376, 0.9646], ["O", 0.9916, 0.6807, 0.692], ["O", 0.5868, 0.1515, 0.748], ["Sc", 0.9227, 0.9101, 0.7898], ["O", 0.5448, 0.8175, 0.8433], ["O", 0.3217, 0.1631, 0.6407], ["O", 0.6268, 0.0117, 0.7925], ["Sc", 0.9207, 0.4648, 0.8229], ["Sc", 0.3108, 0.6558, 0.7436], ["O", 0.4958, 0.5786, 0.902], ["O", 0.6965, 0.0212, 0.698], ["O", 0.3238, 0.6483, 0.9634], ["Sc", 0.3029, 0.3034, 0.7795], ["O", 0.9356, 0.5147, 0.8666], ["O", 0.5545, 0.6261, 0.7037], ["O", 0.8816, 0.4128, 0.719], ["Sc", 0.3441, 0.0143, 0.6657], ["O", 0.1232, 0.6252, 0.8228], ["O", 0.101, 0.0231, 0.8708], ["La", 0.4914, 0.3469, 0.878], ["O", 0.2354, 0.2146, 0.8198], ["O", 0.443, 0.5476, 0.8081], ["O", 0.2115, 0.4411, 0.7632], ["O", 0.6703, 0.3549, 0.6421], ["Sc", 0.2329, 0.5243, 0.8086], ["Sc", 0.6837, 0.026, 0.7435], ["La", 0.2769, 0.294, 0.6764], ["O", 0.3524, 0.1675, 0.9637], ["O", 0.1769, 0.3235, 0.9606], ["O", 0.9964, 0.0032, 0.6418], ["Sc", 0.0225, 0.0232, 0.7255], ["O", 0.3063, 0.9832, 0.7918], ["La", 0.4991, 0.7856, 0.6779], ["Sc", 0.5188, 0.1387, 0.7978], ["O", 0.8347, 0.7782, 0.9133], ["O", 0.247, 0.8523, 0.8593], ["O", 0.0015, 0.5051, 0.643], ["O", 0.816, 0.1494, 0.9618], ["Sc", 0.2438, 0.7366, 0.9348], ["O", 0.9112, 0.0464, 0.8186], ["Sc", 0.6401, 0.9762, 0.9402], ["Sc", 0.7626, 0.3532, 0.7562], ["Sc", 0.84, 0.1651, 0.7998], ["O", 0.2095, 0.1646, 0.7474], ["O", 0.0123, 0.3425, 0.8191], ["Sc", 0.977, 0.7851, 0.9445], ["O", 0.7406, 0.5758, 0.737], ["O", 0.4936, 0.4963, 0.6442], ["O", 0.1762, 0.5495, 0.9105], ["La", 0.658, 0.5313, 0.7999], ["O", 0.4698, 0.1849, 0.6929], ["O", 0.166, 0.0131, 0.6935], ["O", 0.4876, 0.5004, 0.9623], ["O", 0.1989, 0.5355, 0.7057], ["La", 0.4929, 0.9855, 0.8732], ["O", 0.6551, 0.4275, 0.9142], ["O", 0.0063, 0.5243, 0.9636], ["O", 0.6853, 0.8554, 0.6432], ["O", 0.1768, 0.7349, 0.7475], ["O", 0.1641, 0.3291, 0.6416], ["Sc", 0.2292, 0.0128, 0.8362], ["O", 0.8567, 0.8609, 0.6971], ["La", 0.3246, 0.0189, 0.7347], ["O", 0.847, 0.9791, 0.752], ["O", 0.6604, 0.8202, 0.9621], ["La", 0.0932, 0.2278, 0.8548], ["La", 0.8684, 0.3967, 0.9257], ["O", 0.0189, 0.1906, 0.7014], ["Sc", 0.7057, 0.7483, 0.7349], ["O", 0.0042, 0.9774, 0.9629], ["La", 0.685, 0.5456, 0.6777], ["Sc", 0.4887, 0.6258, 0.8571], ["Sc", 0.6499, 0.6131, 0.9328], ["La", 0.9295, 0.7561, 0.8706], ["O", 0.3308, 0.8551, 0.6944], ["O", 0.7346, 0.2966, 0.8051], ["O", 0.6697, 0.1446, 0.9116], ["Sc", 0.1503, 0.7686, 0.791], ["O", 0.0134, 0.8571, 0.7533], ["O", 0.4401, 0.849, 0.9143], ["O", 0.3355, 0.7184, 0.7879], ["O", 0.6594, 0.5773, 0.8499], ["O", 0.8077, 0.6397, 0.9655], ["Sc", 0.5253, 0.1881, 0.9396], ["La", 0.7055, 0.2316, 0.6786], ["Sc", 0.308, 0.485, 0.9311], ["O", 0.5367, 0.8042, 0.7445], ["O", 0.459, 0.1484, 0.8406], ["Sc", 0.0412, 0.3552, 0.7279], ["O", 0.2552, 0.3146, 0.8993], ["O", 0.0702, 0.7361, 0.9104], ["Sc", 0.1595, 0.633, 0.8698], ["O", 0.3952, 0.134, 0.9044], ["O", 0.911, 0.5534, 0.7806], ["O", 0.7123, 0.7548, 0.7847], ["O", 0.2669, 0.5229, 0.8534], ["La", 0.1802, 0.1143, 0.9261], ["O", 0.1657, 0.8349, 0.6425], ["Sc", 0.8557, 0.0286, 0.6688], ["O", 0.5046, 0.0109, 0.9648], ["O", 0.507, 0.0119, 0.6433], ["O", 0.8414, 0.6862, 0.6416], ["Sc", 0.9615, 0.6573, 0.7356]]}, "definitions": "The barrier for holes is the channel's valence edge less the insulator's, and that for electrons is the insulator's conduction edge less the channel's. By our own rule, the glass's valence edge passes over one filled level for every 20 anions, which in oxides usually puts it 0.2 to 0.7 eV under the highest, and with nitrogen can put it further. Its conduction edge passes over up to as many empty levels that are spread over fewer than ten atoms.", "run_times": ["r²SCAN and HSE06 on the channel's crystal (8 atoms): 8 s on 16 vCPUs (Intel Xeon).", "melt, quench and vibrations of the glass with PET-MAD, 6 runs (100 atoms): 1,862 to 2,457 s each on 4 vCPUs (AMD EPYC).", "r²SCAN relaxation of the glass in the DFT code, 6 runs (100 atoms): 125 to 607 s each on 16 vCPUs (AMD EPYC, Intel Xeon).", "levels of the glass in the DFT code, once with HSE06 and twice with dielectric-dependent PBE0, 6 runs (100 atoms): 281 to 528 s each on 16 vCPUs (AMD EPYC).", "melt and quench of the insulator on the channel with PET-MAD, 10 runs (280 atoms): 699 to 2,310 s each on 16 vCPUs (AMD EPYC, Intel Xeon).", "r²SCAN relaxation of the stack in the DFT code, 10 runs (376 atoms): 178 to 380 s each on 16 vCPUs (AMD EPYC, Intel Xeon)."]}